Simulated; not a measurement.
{"formula": "La6ReO12", "space_group": "R-3", "property": "band gap", "method": {"name": "HSE06, without phonons or spin–orbit coupling", "program": "dft", "known_error": "In our one test on a magnet of a 4d or 5d metal HSE06's gap was about 2 eV wider than the measured one, and in 44 magnetic insulators of 3d metals it missed by 0.7 eV on average."}, "notes": ["The least direct gap is taken within one spin.", "Spin–orbit coupling, which is left out, may change this gap.", "An atomic sphere holds only a third to three quarters of a 4d or 5d ion's spin.", "Coordinates of k are in the reciprocal axes of the conventional cell.", "The remaining notes are on the crystal's structure and ground state.", "The magnetic orders were compared without spin–orbit coupling, which is strong on Re, and can change which is lowest.", "r²SCAN can choose the wrong magnetic order, or give one to a crystal that really has none."], "caution": "Some of these results are doubtful; see the notes after them.", "structure": {"cell": {"a": 10.309, "c": 9.916}, "sites": [["La", "18f", 0.0479, 0.2558, 0.6491], ["Re", "3a", 0, 0, 0], ["O", "18f", 0.0374, 0.2278, 0.4046], ["O", "18f", 0.0406, 0.1763, 0.8956]], "relaxed_in": "r²SCAN", "starting_structure": "a calculated one from the Alexandria database"}, "values": {"band_gap_eV": 1.58, "gap_type": "indirect", "valence_top_at": "Γ", "conduction_bottom_at": "zone-boundary point k = (0.5, 0, 0.5)", "least_direct_gap_eV": 1.65, "least_direct_gap_at": "zone-boundary point k = (0.5, 0, 0.5)", "band_gap_with_spin_orbit_eV": null, "sizes_of_the_largest_moments_within_atomic_spheres_μB": {"Re": 0.47}}, "ground_state": {"method": "r²SCAN", "program": "dft", "energy_above_hull_meV_per_atom": 13, "band_gap_eV": 0.41, "band_gap_with_spin_orbit_eV": 0.36, "magnetic_order": "ferromagnetic", "kind_of_order_is_decided_in_this_method": false}, "notes_on_the_results": {"notes": ["Both edges belong to the majority spin.", "HSE06 can hold up moments and open a false gap in a compound of a 4d or 5d metal that is really a metal, as many ruthenates and molybdates are.", "HSE06 with spin–orbit coupling isn't set up here for magnets. The change that the coupling makes in r²SCAN would leave a gap of 1.53 eV, but what it does to this partly filled shell there needn't hold in HSE06.", "The remaining notes are on the crystal's structure and ground state.", "The magnetic order is undecided, since the lowest states are too close to rank with confidence.", "The gap depends on the order: in r²SCAN and on the same k-points, another state, with opposed spins and no net moment, has a gap that is 0.06 eV wider."]}, "run_times": {"this_property": ["HSE06 single point with band energies (19 atoms, 3×3×3 k-mesh, bands at 5 k-points, spin-polarised): 79 s on 16 vCPUs (Intel Xeon)."]}}